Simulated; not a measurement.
{"property": "adsorption energy", "adsorbate": "W(NtBu)2(NMe2)2", "adsorbate_name": "bis(tert-butylimido)bis(dimethylamido)tungsten", "adsorbate_formula": "C12H30N4W", "surface": "bare NiSi(010), in the setting Pnma, whose b is the shortest axis", "series": ["Adsorption of compounds of W on bare NiSi(010), in the setting Pnma, whose b is the shortest axis, changing the ligands"], "definition": "The energy of the slab with one adsorbate, less those of the relaxed clean slab and the free adsorbate, so that a negative one means binding. It has no zero-point, thermal or spin–orbit term.", "method": "Plane-wave PAW DFT, with a dipole correction and Gaussian smearing of 0.2 eV, extrapolated to none. r²SCAN+rVV10 relaxed the slabs at a cutoff of 570 eV with a shifted 2×2 mesh. rev-vdW-DF2 and vdW-DF2 each relaxed the lowest structure and its references again, with no search of its own (so a looser form may be lower in it) and with the slab scaled to its own lattice, at 510 eV (570 for vdW-DF2). The free adsorbate is in a box, at Γ with 0.01 eV of smearing, relaxed from a conformer that the learned potential OrbMol chose. The DFT code's cutoffs are the middle of a smooth edge, and its single points have its search for lower electronic states. The slab's runs have no spin, and that with the adsorbate was tested for a magnetic state.", "slab": "The slab was cut from the bulk crystal, with 5 atomic layers. The lowest 2 are held at the bulk's places. Its pattern was then repeated in a wider cell. Its cell has 80 Ni and 80 Si, and one adsorbate on one side, which is 0.44 per nm².", "search": "The learned potential PET-MAD with D3 and another learned potential proposed poses from 240 starts and 48 further moves. DFT took a few steps in 9 trials, and went on to relax 2. The search was for the whole molecule, and didn't look for its reactions, whose products may lie much lower. Starts were put in contact, so a barrier may lie between the gas and a structure here.", "known_errors": "This sort of face wasn't checked against measurements. On others r²SCAN+rVV10 mostly bound small adsorbates too strongly, with mean errors of 23% for atoms, radicals and CO on bare metals, 31% for other molecules there and 41% on bare conducting compounds. Against the RPA on its own structures, on Cu, Ru, Mo and TiN, r²SCAN+rVV10 bound molecules more strongly by 0.42 eV on average (44%, in 38 cases), and atoms and radicals by 0.45 eV (12%, in 17). rev-vdW-DF2 did so by 21% and 13%. In 70 random cases, two searches that were at least as thorough as this one differed by over 0.05 eV in five (by up to 1.2 eV, or about 50%), and in a sixth only one of them found a minimum with the molecule whole. So a lower structure is missed in a few per cent or more. In 25 cases, 1.3 to 2 times the area moved the energy by 0.02 eV on average (1%), and 0.19 at most. On ten metallic faces two more held layers moved CO's and O's energies by 0.06 eV on average (2%), and by 0.13 at most.", "notes": ["This five-layer slab takes a (1×2) distortion of up to 0.5 Å, which is calculated and not a measured one, and an adsorbate can change it.", "The energies here count from a higher, metastable form."], "doubts": ["Some of these results are doubtful; see the notes after them."], "adsorption_energy_eV": {"r²SCAN+rVV10": -3.8, "rev-vdW-DF2": -3.19, "vdW-DF2": -1.2}, "agreement": "The 3 functionals agree on the sign. They span 2.60 eV, or 68% of r²SCAN+rVV10's value.", "in_r²SCAN+rVV10": {"geometry": {"about": "A bond here is a distance within 0.4 Å of the sum of two covalent radii, or 0.3 Å with H.", "binding": "Its W is bonded to 1 Ni of the surface; 3 of its N are each bonded to 1 Si of the surface.", "bonds_to_the_surface": {"adsorbate W (which had bonds to 4 N) to surface Ni": {"ang": [2.53], "bond_index_ICOBI": [0.48]}, "adsorbate N (which had bonds to 1 C and 1 W) to surface Si": {"ang": [1.79], "bond_index_ICOBI": [0.84]}, "adsorbate N (which had bonds to 2 C and 1 W) to surface Si": {"ang": [1.82, 1.86], "bond_index_ICOBI": [0.68, 0.64]}}, "height_of_its_lowest_N_over_the_outermost_Ni_and_Si_ang": 1.87, "its_most_changed_bonds_free_and_adsorbed_ang": {"W–N": [[1.965, 2.339], [1.965, 2.285], [1.766, 1.994], [1.766, 1.746]], "C–N": [[1.436, 1.518], [1.45, 1.487], [1.45, 1.48], [1.451, 1.476]], "C–H": [[1.091, 1.102], [1.098, 1.087], [1.099, 1.088], [1.099, 1.088]]}, "largest_move_in_the_slab_but_for_H_ang": {"Si": 0.27}, "shortest_distance_to_its_periodic_images_ang": 7.41}, "parts_of_the_energy_eV": {"straining_the_slab": 0.32, "straining_the_adsorbate": 5.37, "joining_the_two_in_those_shapes": -9.49}, "rVV10's_term_within_the_whole_eV": -1.42, "bader_charges_e": {"net_on_the_adsorbate's_atoms": -1.29, "at_its_closest_bonds_before_and_after": {"adsorbate W (which had bonds to 4 N)": [2.5, 1.99], "surface Ni": [-0.53, -0.63], "adsorbate N (which had bonds to 1 C and 1 W)": [-1.24, -1.55], "adsorbate N (which had bonds to 2 C and 1 W)": [-1.22, -1.47]}}, "dipole_of_the_free_adsorbate_debye": 0.48, "work_function_clean_and_covered_eV": [4.8, 3.62], "d_band_centre_of_the_clean_site_from_the_fermi_level_eV": {"Ni": -1.97}, "other_relaxed_structures": [{"binding": "Its W is bonded to 1 Si of the surface; 1 of its N is bonded to 1 Ni of the surface; 2 of its N are each bonded to 1 Si of the surface.", "closest_bonds": ["adsorbate W (which had bonds to 4 N) to surface Si, 2.74 Å", "adsorbate N (which had bonds to 1 C and 1 W) to surface Ni, 1.99 Å"], "energy_from_the_same_zero_eV": -3.77}], "structure": {"about": "In Å, from the slab's nearest atom, with z along the outward normal.", "cell_ang": [[15.057, 0.0, 0.0], [-1.294, 15.001, 0.0], [0.0, 0.0, 31.0]], "adsorbate": ["W 1.67 -1.88 1.65", "C -0.18 1.77 2.81", "C -0.42 0.25 2.86", "C -1.95 0.09 2.84", "C 0.11 -0.28 4.19", "N 0.26 -0.47 1.71", "H -0.47 2.19 1.83", "H 0.84 2.06 3.03", "H -0.83 2.26 3.54", "H -2.28 -0.93 3.04", "H -2.38 0.73 3.60", "H -2.36 0.40 1.87", "H 1.19 -0.12 4.28", "H -0.07 -1.35 4.29", "H -0.38 0.24 5.01", "C 2.14 -4.19 4.95", "C 2.96 -3.05 4.34", "C 3.07 -1.95 5.41", "C 4.34 -3.60 3.97", "N 2.32 -2.52 3.14", "H 1.12 -3.87 5.17", "H 2.12 -5.06 4.30", "H 2.61 -4.48 5.89", "H 3.58 -1.06 5.05", "H 2.08 -1.66 5.77", "H 3.64 -2.34 6.26", "H 4.26 -4.28 3.12", "H 4.75 -4.15 4.82", "H 5.04 -2.81 3.72", "C 0.25 -4.70 2.39", "N -0.05 -3.46 1.64", "C -1.37 -3.02 2.08", "H 1.26 -5.04 2.19", "H 0.12 -4.51 3.45", "H -0.45 -5.49 2.09", "H -1.69 -2.16 1.49", "H -1.33 -2.75 3.14", "H -2.10 -3.83 1.95", "C 2.88 1.09 2.11", "N 3.26 -0.23 1.56", "C 4.49 -0.63 2.28", "H 2.07 1.51 1.53", "H 3.74 1.76 2.05", "H 2.59 0.98 3.15", "H 4.82 -1.62 1.95", "H 4.28 -0.65 3.35", "H 5.30 0.09 2.09"], "nearest_atoms_of_the_slab": ["Si 0.00 0.00 0.00", "Si 0.33 -3.70 -0.13", "Si 3.73 -0.04 -0.24", "Ni 0.04 2.25 -0.25", "Ni -2.21 0.85 -0.40", "Ni 4.79 -2.17 -0.43", "Ni 2.54 -3.40 -0.17", "Ni 5.96 0.28 -0.37", "Ni -3.34 -1.50 -0.35", "Si -3.48 -3.71 -0.41", "Ni 1.35 -5.83 -0.43", "Ni -0.92 -7.18 -0.32", "Si 3.44 3.76 -0.30", "Si -1.07 4.31 -0.35", "Si -4.52 0.52 -0.36", "Ni 0.58 -1.81 -1.48", "Ni 1.86 0.39 -1.59", "Ni -1.54 -3.29 -1.63", "Si -1.61 -0.99 -1.68", "Si 1.73 2.67 -1.70", "Si 4.61 -4.46 -0.34", "Si 2.88 -1.79 -1.72", "Si 7.11 -3.25 -0.32", "Si -3.52 3.06 -0.32", "Ni 4.01 1.89 -1.58", "Ni 1.25 4.56 -0.42", "Si -0.55 -5.45 -1.69", "Si 8.08 -0.70 -0.36"]}}, "as_the_other_functionals_relaxed_it": {"rev-vdW-DF2": {"lattice_longer_by_percent": 0.9, "bond_from_its_W_to_Ni_ang": 2.56}, "vdW-DF2": {"lattice_longer_by_percent": 4.0, "bond_from_its_W_to_Ni_ang": 2.59, "clean_slab's_largest_move_from_r²SCAN+rVV10's_scaled_one_ang": 0.5}}, "orbital_levels_from_the_vacuum_eV": {"about": "An empty level within 1.2 eV of the vacuum is left out.", "r²SCAN+rVV10": {"free_adsorbate": {"highest_filled": -4.67}}}, "notes_on_the_results": {"doubts": ["It counts as whole, but has 1 W–N bond stretched by over 18%, and so has gone part of the way to a reaction."]}, "runs_below": "They are those on the slab with its adsorbate, and any that ran out of memory. The references' had like inputs, and are left out with their warnings. The first steps were stopped after six on purpose, which the DFT code can call a failure.", "run_times": ["relaxations with a learned potential, and not DFT (207 atoms): 63 s on one shared H100.", "search for poses with the learned potential PET-MAD-S 1.6.0 and D3 (207 atoms): 4,019 s on 16 vCPUs (Intel Xeon).", "r²SCAN+rVV10 first steps from several poses in the DFT code, 3 runs (207 atoms): 564 to 3,750 s each on 16 vCPUs (AMD EPYC, Intel Xeon).", "r²SCAN+rVV10 relaxation, 2 runs (207 atoms): 1,047 to 1,404 s each on 16 vCPUs (AMD EPYC, Intel Xeon).", "r²SCAN+rVV10 single point (207 atoms): 2,696 s on 32 vCPUs (Intel Xeon).", "r²SCAN+rVV10 single point (207 atoms): 660 s on 16 vCPUs (Intel Xeon).", "rev-vdW-DF2 relaxation (207 atoms): 1,101 s on 16 vCPUs (Intel Xeon).", "rev-vdW-DF2 single point (207 atoms): 589 s on 16 vCPUs (Intel Xeon).", "vdW-DF2 relaxation (207 atoms): 2,570 s on 16 vCPUs (Intel Xeon).", "vdW-DF2 single point (207 atoms): 428 s on 16 vCPUs (Intel Xeon)."]}